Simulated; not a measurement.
{"formula": "ZnTeO4", "space_group": "Pnc2", "property": "second-order optical susceptibility", "method": {"name": "r²SCAN perturbation theory to third order, for the electrons at low frequency with the ions held", "program": "The DFT code, with our own scripts for the figures over directions", "known_error": "In our tests on CdTe, ZnGeP₂, GaAs and ZnO, whose gaps in r²SCAN are under 1.5 eV, the largest entries were 1.2, 1.2, 1.35 and 3.2 times those measured with infrared light (ZnO's by Zu et al., arXiv:2304.14532), and a smaller entry was far rougher."}, "notes": ["The response has local fields but no excitons, and keeps r²SCAN's own gap, which is about 1.1 eV on its k-mesh, though a mesh can miss the band edges.", "d is half of χ⁽²⁾, in Voigt's notation with x, y and z along a, b and c. Symmetry, and Kleinman's at low frequency, gives the entries that aren't listed, and all change sign in the inverted crystal.", "A powder's d is Kurtz and Perry's root mean square over orientations, which ignores phase matching. The largest d is a size, without its sign.", "Miller's ratio is the powder's d over the cube of the mean linear susceptibility.", "r²SCAN can make the gap of an oxide of Zn far too narrow and the electrons' response too large, as in our tests it made ZnO's d₃₃ three times what Zu et al. (arXiv:2304.14532) measured.", "The values leave out spin–orbit coupling.", "The remaining notes are on the crystal's structure and ground state.", "The gap of an oxide of Zn, Cd, In or tetravalent Sn in r²SCAN is often half the real one."], "structure": {"cell": {"a": 5.148, "b": 4.609, "c": 5.583}, "sites": [["Zn", "2a", 0, 0, 0], ["Te", "2b", 0.5, 0, 0.324], ["O", "4c", 0.1933, 0.2094, 0.2903], ["O", "4c", 0.3411, 0.7439, 0.5619]], "relaxed_in": "r²SCAN", "starting_structure": "a calculated one from the Alexandria database"}, "values": {"powder_d_pm_per_V": 6.06, "largest_d_with_pump_and_harmonic_polarised_alike_pm_per_V": 7.2, "light_polarised_for_that_d": "at θ = 55° from z and φ = 90° from x", "d_pm_per_V": {"d32": 6.28, "d31": 6.13, "d33": -0.28}, "refractive_indices_for_light_polarised": {"along a": 2.086, "along b": 2.14, "along c": 2.151}, "miller_ratio_pm_per_V": 0.139}, "ground_state": {"method": "r²SCAN", "program": "dft", "energy_above_hull_meV_per_atom": 23, "magnetic_order": "none"}, "notes_on_the_results": {"notes": ["The remaining notes are on the crystal's structure and ground state.", "The crystal lies 23 meV per atom above another structure of this formula, one built by analogy with a form of CuTeO₄, in space group Pbcn."]}, "run_times": {"this_property": ["r²SCAN DFPT Raman tensors and χ⁽²⁾ with their ground state (12 atoms, 100 k-points, 810-point k-mesh for the density and further k-points of its own for the field's response): 9.3 min on 16 vCPUs (Intel Xeon)."]}}